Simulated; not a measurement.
{"formula": "C28H24N6", "space_group": "P-1", "property": "relaxed structure and formation energy", "method": {"name": "r²SCAN+rVV10", "program": "dft", "known_error": "On molecular and organic crystals with hydrogen in our tests, none with a Hubbard U, it put 14 formation energies 0.1 eV per atom below their measured enthalpies, and made volumes 5% too small, on average. Its competing phases and elements may have used any of our builds. Put on one zero, their energies agreed within 0.13 meV per atom in nine of ten, but about one magnetic run in fifty ended in another state."}, "notes": ["The hull is built from a list of measured and predicted phases of these elements, in the same method. Most of those were relaxed by a learned potential and then loosely by DFT, which in a few left the potential's cell as it was.", "The formation energy leaves out zero-point energy, which matters with so much hydrogen.", "The cohesive energy is relative to free atoms, and not to free molecules.", "An organic compound can lie far above the hull and still keep, since its bonds change only over high barriers.", "The groups are judged by their atoms' distances, and leave out bonds to metals.", "A label such as C1 counts that element's sites, in the structure's order.", "The formation energy is relative to graphite, H₂ molecules and N₂ molecules.", "Our list of phases has no other structure of this formula, so none was compared.", "In a crystal of molecules, the gap in r²SCAN+rVV10 was typically 35 to 45% narrower than by G₀W₀ in our tests."], "values": {"formation_energy_eV_per_atom": -0.005, "energy_above_hull_meV_per_atom": 180, "cohesive_energy_eV_per_atom": 5.19, "band_gap_eV": 3.16, "gap_is_direct": false, "least_direct_gap_eV": 3.17, "density_g_per_cm3": 1.41, "volume_Å3_per_atom": 9.01, "magnetic_order": "none", "covalent_groups_of_non_metals_per_formula_unit": {"C28H24N6": 1}, "dimensions_of_bonding": 0, "is_polar": false, "nearest_neighbours_Å": {"C–H": 1.08, "C–N": 1.32, "C–C": 1.39}, "neighbours": {"C1, C4, C6, C9, C11 and C13": "1 H at 1.08 to 1.09 Å and 2 C at 1.39 to 1.41 Å (C–C–C 117 to 122°)", "C2 and C7": "1 H at 1.08 to 1.09 Å, 1 N at 1.33 to 1.34 Å and 1 C at 1.39 to 1.40 Å (N–C–C 123 to 124°)", "C3": "3 C (1 at 1.39, 1 at 1.40 and 1 at 1.46 Å)", "C5": "2 N at 1.32 and 1.38 Å and 1 C at 1.46 Å", "C8 and C10": "1 N at 1.38 Å and 2 C at 1.39 to 1.41 Å", "C12": "2 H at 1.09 Å (107° apart) and 2 C at 1.52 and 1.53 Å (C–C–C 114°)", "C14": "2 H at 1.09 Å (107° apart), 1 N at 1.46 Å and 1 C at 1.53 Å (N–C–C 115°)", "H1, H2, H3, H4, H5, H6, H7, H8, H9, H10, H11 and H12": "1 C at 1.08 to 1.09 Å", "N1 and N2": "2 C at 1.32 to 1.38 Å (105 to 118° apart)", "N3": "3 C (2 at 1.38 and 1 at 1.46 Å)"}, "lowest_mixture_of_other_formulas": [{"formula": "C", "share_of_atoms": 0.457}, {"formula": "NH3", "space_group": "P2_13", "share_of_atoms": 0.414, "formation_energy_eV_per_atom": -0.365, "structure_is_from": "the Materials Project"}, {"formula": "CH4", "space_group": "I-43m", "share_of_atoms": 0.129, "formation_energy_eV_per_atom": -0.258, "structure_is_from": "the Materials Project"}], "energy_above_that_mixture_meV_per_atom": 180}, "structure": {"cell": {"a": 6.632, "b": 9.229, "c": 9.694, "alpha": 70.27, "beta": 70.25, "gamma": 89.17}, "sites": [["C", "2i", 0.005, 0.2413, 0.0649], ["C", "2i", 0.0434, 0.1533, 0.3156], ["C", "2i", 0.035, 0.7411, 0.7913], ["C", "2i", 0.1253, 0.1249, 0.0324], ["C", "2i", 0.1357, 0.6114, 0.7519], ["C", "2i", 0.1701, 0.3007, 0.6164], ["C", "2i", 0.1976, 0.0276, 0.146], ["C", "2i", 0.186, 0.4196, 0.6718], ["C", "2i", 0.3377, 0.2087, 0.6004], ["C", "2i", 0.3657, 0.4421, 0.7121], ["C", "2i", 0.4626, 0.6465, 0.3084], ["C", "2i", 0.465, 0.5807, 0.9743], ["C", "2i", 0.4805, 0.7641, 0.3644], ["C", "2i", 0.4811, 0.6429, 0.8032], ["H", "2i", -0.011, 0.8388, 0.5699], ["H", "2i", 0.0482, 0.6788, 0.0234], ["H", "2i", 0.0326, 0.2842, 0.5848], ["H", "2i", 0.1656, 0.1121, 0.9195], ["H", "2i", 0.2933, 0.9355, 0.1243], ["H", "2i", 0.3009, 0.5798, 0.052], ["H", "2i", 0.33, 0.1148, 0.5579], ["H", "2i", 0.3202, 0.6234, 0.2846], ["H", "2i", 0.3523, 0.8379, 0.3803], ["H", "2i", 0.358, 0.3668, 0.2722], ["H", "2i", 0.4325, 0.3371, 0.0121], ["H", "2i", 0.4571, 0.7654, 0.7682], ["N", "2i", 0.0462, 0.5276, 0.6965], ["N", "2i", 0.1563, 0.0401, 0.2861], ["N", "2i", 0.3275, 0.5639, 0.7665]], "relaxed_in": "r²SCAN+rVV10", "before_relaxation": {"source": "a measured one from the Crystallography Open Database", "space_group": "P-1", "cell": {"a": 6.693, "b": 9.458, "c": 9.773, "alpha": 71.51, "beta": 71.63, "gamma": 87.49}, "sites": [["C", "2i", 0.0151, 0.2462, 0.0625], ["C", "2i", 0.0316, 0.1516, 0.3139], ["C", "2i", 0.0351, 0.7396, 0.7938], ["C", "2i", 0.1298, 0.1292, 0.0322], ["C", "2i", 0.1365, 0.6107, 0.7533], ["C", "2i", 0.1775, 0.3074, 0.6147], ["C", "2i", 0.1887, 0.0288, 0.1464], ["C", "2i", 0.1909, 0.423, 0.6718], ["C", "2i", 0.3452, 0.2174, 0.5972], ["C", "2i", 0.3689, 0.4445, 0.7106], ["C", "2i", 0.4596, 0.6438, 0.3105], ["C", "2i", 0.4644, 0.5784, 0.9751], ["C", "2i", 0.4758, 0.7575, 0.3671], ["C", "2i", 0.4787, 0.6382, 0.8075], ["H", "2i", 0.0023, 0.8406, 0.589], ["H", "2i", 0.0284, 0.6848, 0.0128], ["H", "2i", 0.0596, 0.2915, 0.5892], ["H", "2i", 0.1666, 0.1186, 0.9361], ["H", "2i", 0.2664, 0.9501, 0.1249], ["H", "2i", 0.3193, 0.5801, 0.0366], ["H", "2i", 0.3391, 0.1385, 0.561], ["H", "2i", 0.3399, 0.627, 0.2875], ["H", "2i", 0.3645, 0.8193, 0.3819], ["H", "2i", 0.3792, 0.3721, 0.2536], ["H", "2i", 0.4503, 0.355, 0.0049], ["H", "2i", 0.4549, 0.744, 0.7818], ["N", "2i", 0.0477, 0.5289, 0.699], ["N", "2i", 0.1408, 0.0373, 0.2867], ["N", "2i", 0.3297, 0.5642, 0.7657]]}}, "measured": ["Measured at an unlisted temperature: a = 6.693 Å, b = 9.458 Å, c = 9.773 Å, α = 71.51°, β = 71.63° and γ = 87.49° (Liu et al., Dalton transactions, 2011; COD 7016852). The relaxed volume is 6.0% smaller. In the measured cell, the relaxed fractional coordinates put every atom but H within 0.11 Å of its measured place, and every H within 0.25 Å. A measured place of H is often rough, above all where it was found with X-rays, which hardly see H and put it too near the atom that it is bonded to."], "notes_on_the_results": {"notes": ["DFT reaches this structure both by itself and after a learned potential has taken the relaxation's first steps. No distortion of lower symmetry was looked for, except any that an order of spins or orbitals brings, so the crystal may be unstable against one.", "Its volume ends 6% smaller than in the measured structure from which it began. The calculation leaves out thermal and zero-point expansion.", "The strongest bonds, judged by their lengths, form separate C₂₈H₂₄N₆ groups, and the shortest contact between those is H–H at 2.20 Å. Between atoms other than H it is C–C at 3.20 Å.", "No moments survive from a start with parallel spins.", "The band gap is indirect, from a point near k = (−0.04, 0.35, 0.29) to the zone-boundary point k = (0, 0.5, 0.5). At their nearest, the two edges' k-points lie 0.15 Å⁻¹ apart. The least direct gap lies at the zone-boundary point k = (0, 0.5, 0.5). Here k is in the reciprocal axes of the conventional cell."]}, "run_times": {"relaxation_and_ground_state": ["The learned potential PET-MAD, first guess at the structure, which DFT may not use (58 atoms): 39 s on 4 vCPUs (AMD EPYC).", "r²SCAN+rVV10 single point, 2 runs (58 atoms, spin-polarised): 10 s (16 k-points) and 13 s (24 k-points) on 16 vCPUs (AMD EPYC).", "r²SCAN+rVV10 relaxation, 4 runs (58 atoms): from 12 s (24 k-points, 2 steps) to 26 s (16 k-points, 12 steps) on 16 vCPUs (AMD EPYC), summing to 77 s.", "r²SCAN+rVV10 single point with band energies, 2 runs (58 atoms, 24 k-points): 17 s (bands at 60 k-points) and 24 s (bands at 117 k-points) on 16 vCPUs (AMD EPYC).", "Together these used 40 vCPU-minutes."]}}